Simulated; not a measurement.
{"formula": "La4Ge3", "space_group": "I-43d", "property": "Seebeck coefficient against doping and temperature", "of": {"carriers": "electrons"}, "method": {"name": "Boltzmann equation at a constant relaxation time, on HSE06's bands with spin–orbit coupling, as our own script fitted them to its levels and r²SCAN's", "program": "The DFT code and BoltzTraP2 26.3.1", "known_error": "In our tests on five undoped semimetals at 300 K, it had the wrong sign in two, and missed the measured coefficients by 8 to 79 μV/K, while it gave another, Fe₂VAl, a false gap of about 1 eV. In later tests with the DFT code on ScAs and WSi₂, whose bands overlap by over 1 eV, it had the right signs, and missed their small coefficients by up to 7 μV/K. In our tests on 16 doped crystals with gaps under 1 eV in r²SCAN, it missed 66 measured coefficients by 20 μV/K in the median, and nine in ten by under 70."}, "notes": ["BoltzTraP2 interpolated the bands from 126 k-points that symmetry leaves distinct, and misses further points near the edges by about 2 meV.", "Each mass is that of one parabolic band with as many electrons and the same conductivity or Seebeck coefficient. Those are of the electrons alone, and count the undoped crystal's own among them.", "While one sign of carrier conducts, the coefficient depends on how the relaxation time changes with energy, and not on its length. The second set of values has scattering in proportion to the density of states, which in doped crystals missed measurements by more, nearly always falling short, and sometimes had the wrong sign. Among undoped semimetals it had the measured sign in CoSi, NbP, NbAs, TaAs and ScAs, but on r²SCAN's bands not in Fe₂VAl.", "Doping only moves the Fermi level in the static crystal's bands, which is crude at 10²¹ per cm³. Phonon drag and polarons are left out, and whether the crystal can be so doped or so heated isn't calculated."], "caution": "Some of these results are doubtful; see the notes after them.", "structure": {"cell": {"a": 9.397}, "sites": [["La", "16c", 0.0656, 0.0656, 0.0656], ["Ge", "12a", 0.375, 0, 0.25]], "relaxed_in": "r²SCAN", "starting_structure": "a calculated one from the Open Quantum Materials Database"}, "values": {"net_doping_per_cm3": [1e+18, 1e+19, 1e+20, 1e+21], "seebeck_coefficient_microvolt_per_K": {"300 K": [-27, -47, -75, -54], "600 K": [17, 5, -77, -99], "900 K": [35, 30, -20, -124]}, "seebeck_coefficient_with_scattering_by_density_of_states_microvolt_per_K": {"300 K": [48, 51, 30, 65], "600 K": [46, 49, 62, 60], "900 K": [41, 42, 54, 76]}, "conductivity_over_relaxation_time_1e18_per_ohm_m_s": {"300 K": [4.6, 4.9, 9.4, 27], "600 K": [7.7, 7.6, 8.8, 26], "900 K": [12, 12, 12, 24]}, "undoped_seebeck_coefficient_microvolt_per_K": {"300 K": -25, "600 K": 18, "900 K": 36}, "undoped_seebeck_coefficient_with_scattering_by_density_of_states_microvolt_per_K": {"300 K": 47, "600 K": 46, "900 K": 41}, "undoped_conductivity_over_relaxation_time_1e18_per_ohm_m_s": {"300 K": 4.5, "600 K": 7.7, "900 K": 12}, "undoped_carriers_of_each_sign_per_cm3": {"300 K": 1.5e+19, "600 K": 3.8e+19, "900 K": 8.9e+19}, "fermi_level_above_the_conduction_band_bottom_eV": {"300 K": [0.03, 0.04, 0.11, 0.26], "600 K": [0.0, 0.0, 0.06, 0.22], "900 K": [-0.04, -0.03, 0.01, 0.18]}, "conductivity_mass_in_electron_masses": {"300 K": [0.22, 0.23, 0.33, 1.0], "600 K": [0.43, 0.44, 0.52, 1.1], "900 K": [0.77, 0.77, 0.82, 1.2]}, "seebeck_mass_in_electron_masses": {"300 K": [0.56, 0.59, 0.75, 1.8], "600 K": [0.87, 0.88, 0.97, 1.9], "900 K": [1.3, 1.3, 1.4, 2.0]}, "highest_power_factor_over_relaxation_time_1e10_W_per_m_K2_s": {"300 K": 7.9, "600 K": 26, "900 K": 37}, "doping_at_that_power_factor_per_cm3": {"300 K": 1e+21, "600 K": 1e+21, "900 K": 1e+21}, "seebeck_coefficient_at_that_power_factor_microvolt_per_K": {"300 K": -54, "600 K": -99, "900 K": -124}, "with_a_coefficient_of_at_least_100_microvolt_per_K": {"highest_power_factor_over_relaxation_time_1e10_W_per_m_K2_s": {"600 K": 23}, "doping_at_that_power_factor_per_cm3": {"600 K": 8e+20}, "seebeck_coefficient_at_that_power_factor_microvolt_per_K": {"600 K": -100}}, "overlap_of_these_bands_eV": 0.14}, "ground_state": {"method": "r²SCAN", "program": "dft", "energy_above_hull_meV_per_atom": 0, "magnetic_order": "none"}, "notes_on_the_results": {"notes": ["The bands are r²SCAN's, corrected by a fit to HSE06's own levels at 45 k-points. Near the edges the fit misses a point that is left out of it by about 8 meV, on average.", "The bands have an overlap of 0.14 eV, against an overlap of 0.07 eV in r²SCAN with spin–orbit coupling. A narrow gap or an overlap can change much with the method, and these results with it. HSE06 was made self-consistent on a thin k-mesh, which can widen a narrow gap by about 0.05 eV. HSE06 places f bands only roughly, so these results would be unreliable if the narrow f bands of La lay near a band edge, which this calculation doesn't tell.", "Within 0.3 eV of their bottom, the conduction bands have minima at a point near k = (0.2, 0, 0) (6 valleys), at a point near k = (0.77, 0.18, 0.18) (8 valleys, in one spin–orbit branch, 0.27 eV higher) and at a point near k = (0.5, 0, 0) (6 valleys, 0.29 eV higher). Here k is in the reciprocal axes of the conventional cell. Valleys with a barrier of under 15 meV between them count as one. Where the coupling parts the spins, a valley that is named for a point may lie beside it.", "If the real crystal has a gap, even HSE06 may leave it too narrow or closed, since the structure was relaxed without one, which can move the bonds that set it.", "The undoped crystal's own electrons and holes change the coefficient by 10 μV/K or more up to 10²⁰ per cm³ at 300 K, up to 10²⁰ at 600 K and up to 10²¹ at 900 K, and the second set's often at heavier doping and lower temperature too. Those values, of which some even have their sign reversed, hang on the overlap, and on giving electrons and holes the same relaxation time.", "The undoped values hang on the overlap, and the coefficient above all on the assumption that electrons and holes have the same relaxation time. At 300 K the two sets disagree even in its sign, so the bands alone don't settle it.", "The highest power factor is sought among the dopings of 10¹⁷ to 10²¹ per cm³ that give the coefficient the carriers' own sign, and leave the Fermi level within 0.5 eV of the overlap. At 300, 600 and 900 K it is still rising at one of those limits. At 300 and 600 K its coefficient is under 100 μV/K in size, so the carriers' own conduction of heat would leave a poor thermoelectric.", "The remaining notes are on the crystal's structure and ground state.", "The ground state's bands, in r²SCAN, touch or overlap only slightly, and that functional can close a real gap."]}, "run_times": {"this_property": ["r²SCAN+SOC single point with band energies, 8 runs (14 atoms, 5×5×5 k-mesh): from 19 s (bands at 3 k-points) to 2.2 min (bands at 53 k-points) on 16 vCPUs (AMD EPYC), summing to 7.5 min.", "Gaussian-process model of a hybrid's correction to the bands, 4 runs: 1 to 3 s each on 4 vCPUs, summing to 8 s.", "HSE06+SOC single point with band energies, 3 runs (14 atoms, 2×2×2 k-mesh, light settings): from 3.3 min (bands at 12 k-points) to 5.3 min (bands at 18 k-points) on 32 vCPUs (AMD EPYC), summing to 12 min.", "BoltzTraP2, band interpolation and Boltzmann transport (14 atoms, 28 bands, 126 irreducible k-points): 8 s on 4 vCPUs (AMD EPYC).", "BoltzTraP2, band interpolation and search for valleys (14 atoms, 28 bands, 126 irreducible k-points): 6 s on 4 vCPUs (AMD EPYC).", "Together these used 8.4 vCPU-hours."]}}